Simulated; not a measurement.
{"formula": "Na2PaGeTe4", "space_group": "P2/m", "property": "relaxed structure and formation energy", "method": {"name": "r²SCAN+rVV10", "program": "dft", "known_error": "On compounds of Pa to Cm in our tests, with or without rVV10, it missed over 50 measured formation enthalpies by 0.07 to 0.08 eV per atom and 147 volumes by 2.2% on average. Its competing phases and elements may have used any of our builds. Put on one zero, their energies agreed within 0.13 meV per atom in nine of ten, but about one magnetic run in fifty ended in another state."}, "notes": ["A learned potential took the relaxation's first steps, and DFT finished it. No distortion of lower symmetry was looked for, except any that an order of spins or orbitals brings, so the crystal may be unstable against one.", "In our tests the cohesive energies of Th to Cm missed by up to 1 eV per atom.", "A label such as Na1 counts that element's sites, in the structure's order.", "A partly filled 5f shell has several states in r²SCAN, and a calculation can end in one that is up to 0.1 eV per atom above the lowest, with another gap and another ranking of the magnetic orders.", "The moments on protactinium are the spins alone, without the orbital moment, which opposes the spin and is usually as large or larger. The real moments on protactinium, and their order, may be quite different, or they may vanish.", "Protactinium has no stable isotope, so this crystal is radioactive.", "With moments on an open 5f shell, the gap in r²SCAN+rVV10 was typically one to two thirds of HSE06's in our tests, both without spin–orbit coupling, which may narrow them.", "r²SCAN+rVV10 can choose the wrong magnetic order, or give one to a crystal that really has none."], "structure": {"cell": {"a": 7.663, "b": 4.422, "c": 7.715, "beta": 108.76}, "sites": [["Na", "1a", 0, 0, 0], ["Na", "1e", 0.5, 0.5, 0], ["Pa", "1f", 0, 0.5, 0.5], ["Ge", "1g", 0.5, 0, 0.5], ["Te", "2m", 0.2515, 0, 0.7338], ["Te", "2n", 0.2609, 0.5, 0.273]], "relaxed_in": "r²SCAN+rVV10", "before_relaxation": {"source": "a calculated one from the Alexandria database", "space_group": "P2/m", "cell": {"a": 7.739, "b": 4.407, "c": 7.827, "beta": 108.36}, "sites": [["Na", "1a", 0, 0, 0], ["Na", "1e", 0.5, 0.5, 0], ["Pa", "1f", 0, 0.5, 0.5], ["Ge", "1g", 0.5, 0, 0.5], ["Te", "2m", 0.2488, 0, 0.7295], ["Te", "2n", 0.2602, 0.5, 0.2769]]}}, "values": {"formation_energy_eV_per_atom": -0.849, "cohesive_energy_eV_per_atom": 3.75, "band_gap_eV": 0.71, "gap_is_direct": true, "least_direct_gap_eV": 0.71, "density_g_per_cm3": 5.77, "volume_Å3_per_atom": 30.94, "magnetic_order": "antiferromagnetic", "kind_of_order_is_decided_in_this_method": true, "net_moment_μB_per_formula_unit": 0.0, "dimensions_of_bonding": 3, "is_polar": false, "nearest_neighbours_Å": {"Ge–Te": 3.02, "Pa–Te": 3.05, "Na–Te": 3.2}, "neighbours": {"Na1": "6 Te (2 at 3.24 and 4 at 3.26 Å) [NaTe₆ octahedron, angles 85 to 95°]", "Na2": "6 Te (4 at 3.20 and 2 at 3.21 Å) [NaTe₆ octahedron, angles 86 to 94°]", "Pa": "6 Te (2 at 3.05 and 4 at 3.10 Å) [PaTe₆ octahedron, angles 86 to 94°]", "Ge": "6 Te (2 at 3.02 and 4 at 3.04 Å) [GeTe₆ octahedron, angles 87 to 93°]", "Te1": "1 Ge at 3.02 Å, 2 Pa at 3.10 Å and 3 Na (2 at 3.20 and 1 at 3.24 Å)", "Te2": "2 Ge at 3.04 Å, 1 Pa at 3.05 Å and 3 Na (1 at 3.21 and 2 at 3.26 Å)"}}, "notes_on_the_results": {"notes": ["Through its 6 Te, Na1 shares edges with 6 Na, 4 Pa and 2 Ge, and corners with 6 Ge. Through its 6 Te, Na2 shares edges with 6 Na, 2 Pa and 4 Ge, and corners with 6 Pa. Through its 6 Te, Pa shares edges with 6 Na, 2 Pa and 4 Ge, and corners with 6 Na. Through its 6 Te, Ge shares edges with 6 Na, 4 Pa and 2 Ge, and corners with 6 Na.", "The formation energy is relative to bcc Na, tetragonal Pa, diamond Ge and trigonal Te.", "No energy above the hull was calculated in this method.", "Its gap is called direct or indirect in the zone of the magnetic cell, which is twice as large as the crystal's primitive cell and folds its bands. Spin–orbit coupling, which is left out, splits the 5f bands of protactinium, and may change the band gap markedly.", "The f electrons can settle in several states here, and a plain start needn't reach the lowest. So after a first relaxation and search of the magnetic orders, the DFT code searched for it, on coarse settings and with no symmetry imposed. The r²SCAN+rVV10 structure and order were then found again, starting from that search's orbitals. A lower state may still exist, as in a larger cell. Each search of the orbitals was also tried with a negligible U, of 10⁻⁶ eV, which can change where it ends. The crystal isn't compared with competing phases, since their orbitals weren't searched in that way. The ground state wasn't run with spin–orbit coupling, since such a run can't be started from chosen orbitals here."]}, "run_times": {"relaxation_and_ground_state": ["The learned potential PET-MAD, first guess at the structure, which DFT may not use (8 atoms): 8 s on 4 vCPUs (AMD EPYC).", "r²SCAN+rVV10 single point (8 atoms, 36 k-points, spin-polarised): 23 s on 4 vCPUs (Intel Xeon).", "r²SCAN+rVV10 single point, 17 runs: from 9 s (8 atoms, 200 k-points, light settings) to 64 s (16 atoms, 192 k-points, spin-polarised) on 16 vCPUs (Intel Xeon), summing to 8.4 min.", "r²SCAN+rVV10 relaxation (8 atoms, 144 k-points, spin-polarised, 6 steps): 33 s on 16 vCPUs (Intel Xeon).", "r²SCAN+rVV10 single point (16 atoms, 100 k-points, spin-polarised, light settings): 61 s on 16 vCPUs (Intel Xeon).", "r²SCAN+rVV10 single point (8 atoms, 80 k-points, spin-polarised): 17 s on 8 vCPUs (Intel Xeon).", "r²SCAN+rVV10 single point, 18 runs: from 19 s (8 atoms, 80 k-points, light settings) to 9.3 min (16 atoms, 72 k-points, spin-polarised) on 4 vCPUs (Intel Xeon), summing to 38 min.", "r²SCAN+rVV10 search for the lowest filling of the orbitals, 2 runs (8 atoms, 12 k-points, spin-polarised, light settings): 33 to 80 s each on 8 vCPUs (Intel Xeon).", "r²SCAN+rVV10 search for the lowest filling of the orbitals, 4 runs (spin-polarised, light settings): from 60 s (8 atoms, 12 k-points) to 13 min (16 atoms, 6 k-points) on 4 vCPUs (Intel Xeon), summing to 17 min.", "r²SCAN+rVV10 relaxation (8 atoms, 80 k-points, spin-polarised, 5 steps): 3.8 min on 4 vCPUs (Intel Xeon).", "r²SCAN+rVV10 single point with band energies (16 atoms, 72 k-points, bands at 110 k-points, spin-polarised): 3.8 min on 16 vCPUs (Intel Xeon).", "r²SCAN+rVV10 single point with band energies, 2 runs (16 atoms, 72 k-points, spin-polarised): 5.0 min (bands at 22 k-points) and 13 min (bands at 55 k-points) on 4 vCPUs (Intel Xeon).", "Together these used 9.1 vCPU-hours."]}}